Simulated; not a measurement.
{"formula": "TlSO2Cl", "space_group": "P2_1", "property": "Bader charges", "method": {"name": "r²SCAN+rVV10, with Bader's analysis of the density", "program": "our DFT code", "known_error": "In our tests on over 100 crystals, our DFT code's and VASP's mean charges of an element differed by 0.01 e in the median, and by about 0.3 e at most, in perchlorates, where our DFT code's match a calculation with all the electrons."}, "notes": ["A Bader charge is not an oxidation state: in a salt it's usually smaller, and in an alloy it also counts how the atoms share the space.", "Our own script averages the atoms' charges, and gives any maximum of the density on a bond between two like atoms of a non-metal or metalloid to those atoms.", "The values leave out spin–orbit coupling.", "The remaining notes are on the crystal's structure and ground state.", "The gap in r²SCAN+rVV10 is typically 20 to 30% too narrow, by our tests."], "caution": "The crystal's structure or ground state is in some doubt; see the notes after the results.", "structure": {"cell": {"a": 5.057, "b": 6.626, "c": 7.584, "beta": 115.39}, "sites": [["Tl", "2a", 0.1201, 0, 0.2754], ["S", "2a", 0.3993, 0.0801, 0.8755], ["Cl", "2a", 0.3485, 0.7716, 0.6584], ["O", "2a", 0.1179, 0.0677, 0.8853], ["O", "2a", 0.4152, 0.2431, 0.7512]], "relaxed_in": "r²SCAN+rVV10", "starting_structure": "a calculated one, made by putting other elements into a structure from the Materials Project or the Crystallography Open Database and relaxing it with the learned potential PET-OMat"}, "values": {"mean_charges_e": {"Tl": 0.81, "S": 2.37, "Cl": -0.57, "O": -1.3}, "mean_basin_volumes_Å3": {"Tl": 31.0, "S": 13.6, "Cl": 31.4, "O": 18.6}}, "ground_state": {"method": "r²SCAN+rVV10", "program": "our DFT code", "energy_above_hull_meV_per_atom": 71, "magnetic_order": "none"}, "notes_on_the_results": {"notes": ["The remaining notes are on the crystal's structure and ground state.", "The crystal's relaxation moved far from the starting structure."]}, "run_times": {"this_property": ["Our DFT code, r²SCAN+rVV10 single point with Bader charges (10 atoms, 160 k-points): 43 s on 4 vCPUs (Intel Xeon)."]}}